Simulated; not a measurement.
{"formula": "CaTiSiO5", "space_group": "C2/c", "property": "the elastic constants, and the bulk, shear and Young's moduli, in HSE06", "method": {"name": "small strains in HSE06, starting from the crystal as relaxed in HSE06", "program": "dft", "run_in": "HSE06", "as_run": ["The DFT code strained the relaxed crystal in HSE06. Its stresses are corrected for a coarse k-mesh by runs of r²SCAN."], "by_quantity": ["bulk modulus: HSE06, Hill's mean"], "in_general": "The crystal is relaxed in HSE06, with D3 dispersion if its ground state is in HSE06+D3 or has layers, chains or molecules, and strained slightly along each independent direction, in its magnetic order. Each cell's atoms are relaxed on a coarse k-mesh, and r²SCAN's change of stress on a fine one corrects for that, except in magnetic, correlated or nearly gapless insulators. The moduli are Hill's means at 0 K. The DFT code relaxes the crystal and each strained cell's atoms, and gives the stresses. Our own scripts combine them and fit the constants."}, "notes": ["The DFT code strained the relaxed crystal in HSE06. Its stresses are corrected for a coarse k-mesh by runs of r²SCAN."], "structure": {"cell": {"a": 6.596, "b": 8.679, "c": 7.043, "beta": 114.01}, "sites": [["Ca", "4e", 0, 0.3284, 0.25], ["Ti", "4a", 0, 0, 0], ["Si", "4e", 0, 0.6805, 0.25], ["O", "4e", 0, 0.0686, 0.25], ["O", "8f", 0.0984, 0.2128, 0.6153], ["O", "8f", 0.1866, 0.4362, 0.9073]], "relaxed_in": "HSE06", "starting_structure": "a calculated one from the Materials Project"}, "values": {"bulk_modulus_in_HSE06_in_GPa": 136, "shear_modulus_in_HSE06_in_GPa": 79, "Young's_modulus_in_HSE06_in_GPa": 198}, "notes_on_the_results": {"notes": ["Elastic constants in GPa (atoms relaxed under strains of about 1%, x along a and y in the plane of a and b): C₁₁ = 197, C₁₂ = 80.9, C₁₃ = 65.6, C₂₂ = 334, C₂₃ = 92.8, C₃₃ = 263, C₄₄ = 58.7, C₅₅ = 107, C₆₆ = 77.2, C₁₅ = 44.2, C₂₅ = 7.7, C₃₅ = −18.8, C₄₆ = 22.0.", "A polycrystal, by Hill's mean: bulk modulus 136 GPa, shear modulus 79.0 GPa, Young's modulus 198 GPa, Poisson's ratio 0.26.", "Held at the hybrid's lattice and not its own, and with its atoms relaxed, r²SCAN gives a bulk modulus of 136 GPa and a shear modulus of 75.8 GPa."]}, "run_times": {"this_calculation": ["r²SCAN relaxation in a fixed cell for the elastic constants, 9 runs (16 atoms, 96 k-points): from 6 s (4 steps) to 33 s (5 steps) on 16 vCPUs, summing to 2.3 min.", "HSE06 relaxation in a fixed cell for the elastic constants, 8 runs (16 atoms, 3×3×3 k-mesh): from 9 s (3 steps) to 31 s (5 steps) on 16 vCPUs, summing to 2.6 min.", "r²SCAN single point for the elastic constants, 16 runs (16 atoms): from 7 s (3×3×3 k-mesh) to 23 s (96 k-points) on 4 vCPUs (Intel Xeon), summing to 3.5 min.", "Together these used 91 vCPU-minutes."]}}